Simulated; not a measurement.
{"formula": "CaLa2HfO6", "space_group": "P2_1/c", "property": "lattice thermal conductivity", "of": {"temperature_K": 300}, "method": {"name": "the phonons' Boltzmann equation with three-phonon, four-phonon and isotope scattering, and wave-like tunnelling between branches, on forces from r²SCAN", "program": "The DFT code, phono3py 4.13 and FourPhonon 1.3, with our own scripts for the force constants", "known_error": "In our test of r²SCAN near 300 K on 7 crystals with such strongly damped phonons, it was typically a factor of 1.4 from the measured value, and mostly too low."}, "notes": ["The crystal is taken as perfectly ordered, and any mixing of its elements on one kind of site, as in a solid solution, would usually lower the conductivity, and greatly if their masses differ widely.", "The conductivity is a mean over directions, for the perfect lattice as it is at 0 K, whether or not that survives to this temperature.", "The force constants were fitted to the forces in 70 randomly displaced supercells, with Born charges found by perturbation theory with r²SCAN.", "The strongest bonds set the cubic forces' share, which says little of a loosely held atom.", "The carriers' medians are weighted by the heat that each mode carries, and that of the free path needn't be the product of the other two. These medians follow whichever modes still carry the heat, so more scattering can raise them.", "Branches are counted from the lowest at each wavevector.", "The phonons' mesh has 315 wavevectors, and a listed mode's share of the heat is that of all its equivalent wavevectors together. The modes nearest Γ also stand for the longer waves that the mesh misses, so their shares, and those of the lowest frequencies, depend on the mesh. The four-phonon rates are sampled at random, so the lifetime and share of a mode that is scattered mostly that way can be far off.", "Tunnelling between branches is in the conductivity, and is left out of the shares of the heat and of the medians.", "An element's sites are numbered in the order in which the structure lists them.", "Wavevectors q are in the reciprocal axes of the conventional cell.", "The values leave out spin–orbit coupling.", "The remaining notes are on the crystal's structure and ground state.", "The gap in r²SCAN is typically 20 to 30% too narrow, by our tests."], "caution": "Some of these results are doubtful; see the notes after them.", "values": {"conductivity_W_per_m_K": 2.3, "conductivity_by_axis_W_per_m_K": {"a": 2.5, "b": 2.2, "c": 2.2}, "principal_conductivities_W_per_m_K": [2.1, 2.2, 2.5], "isotopically_pure_conductivity_W_per_m_K": 2.3, "conductivity_in_100_nm_grains_W_per_m_K": 1.7, "conductivity_by_axis_within_one_100_nm_grain_W_per_m_K": {"a": 1.9, "b": 1.6, "c": 1.7}, "frequency_below_which_heat_is_carried_in_100_nm_grains_cm-1": {"50%": 54, "90%": 261}, "percent_of_heat_by_the_lowest_three_branches_in_100_nm_grains": 67, "lattice_thermal_diffusivity_mm2_per_s": 0.97, "isochoric_heat_capacity_MJ_per_m3_K": 2.37, "heat_carriers": {"median_free_path_nm": 33, "median_speed_km_per_s": 2.9, "median_lifetime_ps": 11, "percent_of_heat_capacity_that_carries_half_the_heat": 0.31}, "frequency_below_which_heat_is_carried_cm-1": {"50%": 46, "90%": 167}, "percent_of_heat_by_frequency_cm-1": {"0 to 50": 59, "50 to 100": 23, "100 to 150": 6, "150 to 200": 2, "200 to 250": 2, "250 to 300": 3, "over 300": 4}, "percent_of_heat_by_branch": {"1": 22, "2": 26, "3": 30, "4": 1, "5": 1, "6": 1, "7 to 60": 20}, "modes_that_carry_the_most_heat": [{"branch": 3, "at": "q = (0, 1/7, 0)", "equivalent_wavevectors": 2, "frequency_cm-1": 46, "speed_km_per_s": 5.5, "lifetime_ps": 22, "percent_of_heat": 6.5}, {"branch": 3, "at": "q = (1/9, 0, −1/5)", "equivalent_wavevectors": 2, "frequency_cm-1": 42, "speed_km_per_s": 5.6, "lifetime_ps": 22, "percent_of_heat": 5.5}, {"branch": 3, "at": "q = (1/9, 0, 0)", "equivalent_wavevectors": 2, "frequency_cm-1": 45, "speed_km_per_s": 5.5, "lifetime_ps": 19, "percent_of_heat": 4.9}, {"branch": 3, "at": "q = (0, 0, 1/5)", "equivalent_wavevectors": 2, "frequency_cm-1": 42, "speed_km_per_s": 4.8, "lifetime_ps": 15, "percent_of_heat": 3.0}, {"branch": 3, "at": "q = (0, 1/7, 1/5)", "equivalent_wavevectors": 4, "frequency_cm-1": 63, "speed_km_per_s": 5.0, "lifetime_ps": 7.3, "percent_of_heat": 2.8}, {"branch": 1, "at": "q = (0, 0, 1/5)", "equivalent_wavevectors": 2, "frequency_cm-1": 25, "speed_km_per_s": 3.1, "lifetime_ps": 33, "percent_of_heat": 2.7}, {"branch": 2, "at": "q = (1/9, 0, 0)", "equivalent_wavevectors": 2, "frequency_cm-1": 25, "speed_km_per_s": 3.1, "lifetime_ps": 33, "percent_of_heat": 2.6}, {"branch": 2, "at": "q = (0, 1/7, 0)", "equivalent_wavevectors": 2, "frequency_cm-1": 27, "speed_km_per_s": 3.3, "lifetime_ps": 24, "percent_of_heat": 2.6}], "heat_capacity_weighted_anharmonic_linewidth_percent_of_frequency": 4.3, "cubic_forces_at_classical_thermal_displacements_percent_of_harmonic": 15, "four_phonon_percent_of_heat_carrying_phonons_scattering": 17, "tunnelling_percent_of_conductivity": 19}, "structure": {"cell": {"a": 5.784, "b": 6.003, "c": 10.135, "beta": 124.63}, "sites": [["Ca", "2a", 0, 0, 0], ["La", "4e", 0.2316, 0.0513, 0.7469], ["Hf", "2d", 0.5, 0, 0.5], ["O", "4e", 0.1504, 0.1834, 0.4423], ["O", "4e", 0.25, 0.7121, 0.4301], ["O", "4e", 0.3859, 0.0534, 0.2655]], "relaxed_in": "r²SCAN", "starting_structure": "a calculated one from the Open Quantum Materials Database"}, "ground_state": {"method": "r²SCAN", "program": "dft", "energy_above_hull_meV_per_atom": 0, "magnetic_order": "none"}, "notes_on_the_results": {"notes": ["The direction of the lowest principal value lies 12° from the normal to a and b.", "The conductivity would be 20% higher without four-phonon scattering, and unchanged in the relaxation-time approximation.", "Our own correction for the longest sound waves, which phono3py's mesh samples poorly, gives 18% of the conductivity.", "The grains' walls are taken to scatter every phonon. The conductivity in grains includes 0.44 W/(m K) of tunnelling, which was calculated again with the walls' scattering added to the modes' widths. The values by axis within one grain include tunnelling.", "Tunnelling isn't calculated again for the mean values without four-phonon scattering and with one isotope of each element, but is held at 0.44 W/(m K).", "By the fitted force constants, the lowest optical mode at Γ is 69 cm⁻¹, with 41% of its kinetic energy on La, 40% on Hf and 19% on O (14% on O1); and the lowest mode of the waves that double the cell, at q = (1/2, 1/2, 1/2), is 53 cm⁻¹, with 61% of its kinetic energy on La, 19% on Hf and 18% on O. A mode can be low because its atoms are heavy, so these shares needn't show which atom is held most loosely.", "At 300 K its phonons are strongly damped. Heat then also shifts their frequencies, which is left out, and can change the value by a third or more.", "A separate calculation of its harmonic spectrum, by frozen waves, found no imaginary mode at its own wavevectors."]}, "run_times": {"this_property": ["Drawing of randomly displaced supercells: 2 s on 4 vCPUs (Intel Xeon).", "r²SCAN single point, 64 runs: from 8 s (80 atoms, 3 k-points) to 33 s (100 atoms, 6 k-points) on 16 vCPUs (AMD EPYC), summing to 18 min.", "r²SCAN single point, 10 runs: from 18 s to 25 s (both of those: 60 atoms, 4 k-points) on 4 vCPUs (AMD EPYC), summing to 3.5 min.", "r²SCAN DFPT permittivity and Born charges with their ground state (20 atoms, 36 k-points, further k-points of its own for the field's response): 17 s on 16 vCPUs (AMD EPYC).", "phono3py and FourPhonon, phonon Boltzmann transport with three-phonon scattering and randomly sampled four-phonon processes, after a fit of force constants to given forces (20 atoms, 315 three-phonon q-points): 5.5 min on 16 vCPUs (AMD EPYC).", "Together these used 6.6 vCPU-hours."]}}